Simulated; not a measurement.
{"formula": "PuRh2Si2", "space_group": "I4/mmm", "property": "surface energy and work function", "of": {"face": "(1 0 3)", "termination": "Rh, with Si at 0.32 Å beneath it as cut"}, "method": {"name": "r²SCAN on a slab", "program": "dft", "known_error": "In our r²SCAN tests on four faces of Fe and Ni, work functions were 0.25 to 1.0 eV too low, and Fe's mean surface energy matched measurement; other magnets' are untested."}, "notes": ["The slab was started in the crystal's magnetic order, and no other was tried at the face.", "Its f electrons can settle in other orbitals than the crystal's, which isn't checked directly. In our tests that moved a metal's surface energy by about 0.1 J/m², and made an oxide's far too high.", "The surface stress is rough: in our test on one face of a metal, it went from 0.8 to 1.9 N/m with the mesh and the thickness.", "The moments are sizes, for each element's outermost atoms, however deep those lie. Each is within a sphere whose radius is about 0.4 of its atom's shortest bond, so a change in that bond at the face changes the value by that alone.", "The slab is bare and stoichiometric. A learned potential (PET-OMat) chose its cut and starting positions, from which r²SCAN relaxed it. A reconstruction may have been missed, and no other thickness was tried.", "The values leave out spin–orbit coupling.", "The remaining notes are on the crystal's structure and ground state.", "A partly filled 5f shell has several states in r²SCAN, and a calculation can end in one that is up to 0.1 eV per atom above the lowest, with another gap and another ranking of the magnetic orders. In our tests, r²SCAN's volumes for metals with moments on plutonium ran from 6% too small to 10% too large.", "The ground state's moments on plutonium are the spins alone, without the orbital moments that spin–orbit coupling brings. The real moments on plutonium, and their order, may be quite different, and in many such metals they vanish.", "DFT can miss strong correlation in the 5f bands of plutonium, so the real states at the Fermi level may be quite different.", "r²SCAN can give a metal moments that are too large, or that the real one lacks, and can choose the wrong order."], "values": {"surface_energy_J_per_m2": 1.65, "work_function_eV": 3.82, "tensile_surface_stress_averaged_over_directions_N_per_m": -0.1, "outer_atoms_move_out_from_slab_middle_A": {"Rh": -0.25}, "moment_within_spheres_of_topmost_atoms_μB": {"Pu": 5.09}, "their_moment_within_spheres_in_the_crystal_μB": {"Pu": 4.89}}, "structure": {"cell": {"a": 4.041, "c": 10.152}, "sites": [["Pu", "2a", 0, 0, 0], ["Rh", "4d", 0, 0.5, 0.25], ["Si", "4e", 0, 0, 0.3762]], "relaxed_in": "r²SCAN", "starting_structure": "a calculated one from the Materials Project", "slab": {"atoms": 40, "thickness_A": 10.4, "surface_cell": {"a": 4.04, "b": 15.81, "gamma": 90.0}}}, "ground_state": {"method": "r²SCAN", "program": "dft", "energy_above_hull_meV_per_atom": 0, "magnetic_order": "antiferromagnetic"}, "notes_on_the_results": {"notes": ["The cut breaks 18.8 Pu–Rh (3.24 Å), 12.5 Pu–Si (3.12 Å), 6.3 Rh–Rh (2.86 Å), 6.3 Rh–Si (2.39 Å) and 3.1 Si–Si (2.51 Å) bonds per nm², for the two new faces together."]}, "run_times": {"this_property": ["The learned potential PET-OMat, first guess at the structure, which DFT may not use (10 atoms): 8 s on 4 vCPUs (AMD EPYC).", "The learned potential PET-OMat, screening and relaxations of candidate slabs, 3 runs (at most 96 atoms): from 49 s (1 face) to 3.2 min (13 faces) on 16 vCPUs (AMD EPYC), summing to 4.8 min.", "r²SCAN relaxation in a fixed cell, 3 runs (spin-polarised, cell with vacuum): from 76 s (10 atoms, 81 k-points, 4 steps) to 30 min (30 atoms, 36 k-points, 6 steps) on 16 vCPUs (AMD EPYC), summing to 48 min.", "r²SCAN single point (10 atoms, 196 k-points, spin-polarised, cell with vacuum): 4.1 min on 4 vCPUs (AMD EPYC).", "r²SCAN single point, 3 runs (10 atoms, spin-polarised): from 43 s (1,372 k-points) to 2.0 min (1,400 k-points) on 16 vCPUs (AMD EPYC), summing to 3.8 min.", "r²SCAN single point, 2 runs (spin-polarised, cell with vacuum): 33 min (30 atoms, 70 k-points) and 37 min (40 atoms, 56 k-points) on 32 vCPUs.", "r²SCAN single point, with its SCF unconverged, 2 runs (spin-polarised, cell with vacuum): 19 min (30 atoms, 70 k-points) and 28 min (40 atoms, 56 k-points) on 16 vCPUs (AMD EPYC).", "r²SCAN relaxation in a fixed cell, with its SCF unconverged, 2 runs (60 atoms, 18 k-points, spin-polarised, cell with vacuum): 67 min to 2.3 h each on 16 vCPUs (AMD EPYC).", "r²SCAN relaxation in a fixed cell, out of memory (60 atoms, 18 k-points, spin-polarised, cell with vacuum): 7 s on 32 vCPUs (AMD EPYC).", "Together these used 120 vCPU-hours.", "These runs were for 4 cuts of its faces together."]}}